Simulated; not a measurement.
{"formula": "La2Fe5C4", "space_group": "Fmmm", "property": "relaxed structure and formation energy", "method": {"name": "r²SCAN", "program": "dft", "known_error": "On magnetic metals in our tests, it missed measured formation enthalpies by 0.08 eV per atom and volumes by 2% on average. Its competing phases and elements may have used any of our builds. Put on one zero, their energies agreed within 0.13 meV per atom in nine of ten, but about one magnetic run in fifty ended in another state."}, "notes": ["A learned potential took the relaxation's first steps, and DFT finished it. No distortion of lower symmetry was looked for, except any that an order of spins or orbitals brings, so the crystal may be unstable against one.", "The hull is built from a list of measured and predicted phases of these elements, in the same method. Most of those were relaxed by a learned potential and then loosely by DFT, which in a few left the potential's cell as it was.", "In our tests the cohesive energies of 22 transition metals missed by 0.4 eV per atom on average, and a compound carries its elements' errors in proportion.", "The states at the Fermi level are averaged over about 0.1 eV.", "A label such as Fe1 counts that element's sites, in the structure's order.", "The formation energy is relative to double hcp La, ferromagnetic bcc Fe and graphite.", "Our list of phases has no other structure of this formula, so none was compared.", "r²SCAN puts the magnetic metals Cr, Fe and Co too low in energy beside many of their compounds, so one that has been made can seem unstable, most of all where that element is among its competing phases. In our tests, the formation energies of CoSb, Co₂P, Zr₂Co, HfCo₂, FeGe, FeSi and Cr₃Si lay about 0.1 to 0.2 eV per atom above measured ones, but those of Pt's alloys with Cr or Fe (CrPt₃, FePt, FePt₃ and Fe₃Pt) lay about as far below.", "r²SCAN can give a metal moments that are too large, or that the real one lacks, and can choose the wrong order."], "values": {"formation_energy_eV_per_atom": 0.046, "energy_above_hull_meV_per_atom": 223, "cohesive_energy_eV_per_atom": 5.56, "band_gap_eV": 0.0, "states_at_fermi_level_per_eV_per_atom": 0.56, "unenhanced_sommerfeld_coefficient_mJ_per_K2_per_mol_of_atoms": 1.31, "density_g_per_cm3": 7.76, "volume_Å3_per_atom": 11.77, "magnetic_order": "ferrimagnetic", "kind_of_order_is_decided_in_this_method": true, "net_moment_μB_per_formula_unit": 2.93, "dimensions_of_bonding": 3, "is_polar": false, "nearest_neighbours_Å": {"Fe–C": 1.96, "La–C": 2.75}, "neighbours": {"La": "6 C (2 at 2.75 and 4 at 2.96 Å), 10 Fe (2 at 2.92, 4 at 3.01 and 4 at 3.23 Å) and 3 La (1 at 3.10 and 2 at 3.20 Å) [2 more C at 3.49 Å]", "Fe1": "4 C at 2.11 Å, 4 Fe at 2.84 Å and 4 La at 2.92 Å", "Fe2": "4 C at 2.06 Å, 6 Fe (2 at 2.47, 2 at 2.56 and 2 at 2.84 Å) and 4 La at 3.23 Å", "Fe3": "4 C at 1.96 Å, 4 Fe (2 at 2.47 and 2 at 2.56 Å) and 4 La at 3.01 Å [FeC₄ tetrahedron, angles 102 to 123°]", "C": "5 Fe (2 at 1.96, 2 at 2.06 and 1 at 2.11 Å) and 3 La (1 at 2.75 and 2 at 2.96 Å)"}, "lowest_mixture_of_other_formulas": [{"formula": "LaC2", "space_group": "C2/c", "share_of_atoms": 0.545, "formation_energy_eV_per_atom": -0.324, "structure_is_from": "Alexandria"}, {"formula": "Fe", "share_of_atoms": 0.455}], "energy_above_that_mixture_meV_per_atom": 223}, "structure": {"cell": {"a": 4.944, "b": 10.214, "c": 10.258}, "sites": [["La", "8i", 0, 0, 0.349], ["Fe", "4a", 0, 0, 0], ["Fe", "8e", 0.25, 0.25, 0], ["Fe", "8f", 0.25, 0.25, 0.25], ["C", "16m", 0, 0.1586, 0.1323]], "relaxed_in": "r²SCAN", "before_relaxation": {"source": "a calculated one from the Alexandria database", "space_group": "Fmmm", "cell": {"a": 5.071, "b": 9.592, "c": 10.308}, "sites": [["La", "8i", 0, 0, 0.3542], ["Fe", "4a", 0, 0, 0], ["Fe", "8e", 0.25, 0.25, 0], ["Fe", "8f", 0.25, 0.25, 0.25], ["C", "16m", 0, 0.1661, 0.1284]]}}, "notes_on_the_results": {"notes": ["Through its 6 C, La shares faces with 2 La, edges with 2 La and 7 Fe, and corners with 16 Fe. Through its 4 C, Fe1 shares edges with 6 La and 4 Fe, and corners with 8 Fe (Fe–C–Fe 139°). Through its 4 C, Fe2 shares edges with 6 Fe, and corners with 12 La and 4 Fe (Fe–C–Fe 125°). Through its 4 C, Fe3 shares edges with 4 La and 4 Fe, and corners with 4 La and 8 Fe (Fe–C–Fe 125 to 139°).", "The LaC₂ in the mixture lies 2 meV per atom below a measured form, which is in space group I4/mmm (COD 4124622)."]}, "run_times": {"relaxation_and_ground_state": ["The learned potential PET-OMat, first guess at the structure, which DFT may not use (11 atoms): 7 s on 4 vCPUs (Intel Xeon).", "r²SCAN single point, 3 runs (11 atoms, spin-polarised): from 2.6 min (96 k-points) to 6.0 min (256 k-points, light settings) on 4 vCPUs (AMD EPYC), summing to 13 min.", "r²SCAN relaxation, 6 runs (spin-polarised): from 13 s (11 atoms, 320 k-points, 4 steps) to 61 s (22 atoms, 180 k-points, 5 steps) on 16 vCPUs (AMD EPYC), summing to 3.4 min.", "r²SCAN single point, 13 runs (11 atoms, 256 k-points, light settings): from 9 s to 27 s (spin-polarised) on 4 vCPUs (AMD EPYC), summing to 4.2 min.", "r²SCAN single point, 18 runs (spin-polarised): from 11 s (11 atoms, 256 k-points, light settings) to 47 s (22 atoms, 128 k-points, light settings) on 16 vCPUs, summing to 6.5 min.", "r²SCAN single point with band energies (11 atoms, 768 k-points, bands at 313 k-points, spin-polarised): 32 s on 16 vCPUs (AMD EPYC).", "Together these used 3.9 vCPU-hours."]}}